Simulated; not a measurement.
{"formula": "CuInS2", "space_group": "I-42d", "property": "relaxed structure and ground state", "method": {"name": "PBE", "program": "dft", "in_general": "The crystal is relaxed with density functional theory in a plane-wave PAW code, using PBE, a GGA functional, with spin. DFT starts from a learned potential's guess (PET-MAD or PET-OMat) where that lies near the starting structure, and from the starting structure too where the guess goes far. A few collinear magnetic orders are tried wherever a moment survives, and the relaxation keeps the starting symmetry unless such an order lowers it. All this is at 0 K, for perfectly ordered crystals, without zero-point energy, spin–orbit coupling, a Hubbard U or long-range dispersion forces."}, "structure": {"cell": {"a": 5.577, "c": 11.236}, "sites": [["Cu", "4a", 0, 0, 0], ["In", "4b", 0, 0, 0.5], ["S", "8d", 0.22, 0.25, 0.125]], "relaxed_in": "PBE", "starting_structure": "a measured one from the Crystallography Open Database", "before_relaxation": {"space_group": "I-42d", "cell": {"a": 5.523, "c": 11.12}, "sites": [["Cu", "4a", 0, 0, 0], ["In", "4b", 0, 0, 0.5], ["S", "8d", 0.214, 0.25, 0.125]]}}, "values": {"volume_Å3_per_atom": 21.84, "density_g_per_cm3": 4.61, "formation_energy_eV_per_atom": -0.494, "band_gap_eV": 0.0, "magnetic_order": "none"}, "measured": ["Measured at an unlisted temperature: a = 5.523 Å and c = 11.120 Å (Brandt et al., Solid State Communications, 1973; COD 9009929). The relaxed volume is 3.0% larger. In the measured cell, the relaxed fractional coordinates put every atom within 0.04 Å of its measured place."], "notes_on_the_results": {"notes": ["Relaxed CuInS₂: space group I-42d, 8 atoms in the primitive cell, 21.84 Å³ per atom, 4.61 g/cm³", "Neighbours: Cu has 4 S at 2.33 Å [CuS₄ tetrahedron]. In has 4 S at 2.52 Å [InS₄ tetrahedron]. S has 2 Cu at 2.33 Å and 2 In at 2.52 Å. The shortest Cu–In distance is 3.94 Å, Cu–Cu 3.96 Å and In–In 3.96 Å.", "Formation energy: −0.494 eV per atom, from fcc Cu (space group Fm-3m), tetragonal In (space group I4/mmm) and orthorhombic S₈ (space group Fddd).", "Magnetism: no moments. No lower state came from starting with parallel spins.", "Band gap (PBE): none, or under 0.05 eV, as the valence and conduction bands touch or nearly do. They are at most 0.01 eV apart, and the search goes no further. The density of states at the Fermi level, averaged over about 0.1 eV, is under 0.02 per eV per atom."]}, "run_times": {"this_calculation": ["PBE single point, 5 runs (8 atoms): from 3 s (200 k-points, light settings) to 12 s (200 k-points, spin-polarised, light settings) on 4 vCPUs, summing to 45 s.", "PBE relaxation (8 atoms, 245 k-points, 5 steps): 18 s on 4 vCPUs (AMD EPYC).", "PBE single point with band energies, 3 runs (8 atoms, 245 k-points): from 8 s (bands at 4 k-points) to 12 s (bands at 114 k-points) on 4 vCPUs, summing to 29 s.", "PBE single point with band energies (8 atoms, 245 k-points, bands at 392 k-points): 10 s on 16 vCPUs (AMD EPYC).", "Together these used 8.8 vCPU-minutes."]}}